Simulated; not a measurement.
{"formula": "Sr5Pa5O18", "space_group": "P-1", "property": "relaxed structure and formation energy", "method": {"name": "r²SCAN", "program": "dft", "known_error": "On compounds of Pa to Cm in our tests, with or without rVV10, it missed over 50 measured formation enthalpies by 0.07 to 0.08 eV per atom and 147 volumes by 2.2% on average. Its competing phases and elements may have used any of our builds. Put on one zero, their energies agreed within 0.13 meV per atom in nine of ten, but about one magnetic run in fifty ended in another state."}, "notes": ["A learned potential took the relaxation's first steps, and DFT finished it. No distortion of lower symmetry was looked for, except any that an order of spins or orbitals brings, so the crystal may be unstable against one.", "The values with spin–orbit coupling rest on a further run, with no atom moved and the spins started along c. All the others leave it out. With Pa to Cm we haven't tested the coupling's effect on the formation energy against measurement, and it can differ much between functionals and between programs.", "The hull is built from a list of measured and predicted phases of these elements, in the same method. Most of those were relaxed by a learned potential and then loosely by DFT, which in a few left the potential's cell as it was.", "In our tests the cohesive energies of Th to Cm missed by up to 1 eV per atom.", "The states at the Fermi level are averaged over about 0.1 eV.", "A label such as Sr1 counts that element's sites, in the structure's order.", "The formation energy is relative to fcc Sr (ferromagnetic in r²SCAN, unlike the real metal; the moments lower that metal by about 8 meV per Sr atom), tetragonal Pa and O₂ molecules.", "Our list of phases has no other structure of this formula, so none was compared.", "Few compounds of Pa have been made, so a missing competing phase is likelier than usual.", "Protactinium has no stable isotope, so this crystal is radioactive.", "Without a U, r²SCAN can turn an insulating oxide or halide with moments into a metal.", "r²SCAN can give a metal moments that are too large, or that the real one lacks, and can choose the wrong order."], "caution": "Some of these results are doubtful; see the notes after them.", "structure": {"cell": {"a": 6.976, "b": 7.829, "c": 8.794, "alpha": 101.06, "beta": 97.88, "gamma": 107.23}, "sites": [["Sr", "1a", 0, 0, 0], ["Sr", "2i", 0.2024, 0.3982, 0.4183], ["Sr", "2i", 0.4072, 0.806, 0.8046], ["Pa", "1c", 0, 0.5, 0], ["Pa", "2i", 0.2104, 0.9243, 0.4157], ["Pa", "2i", 0.3706, 0.3008, 0.8061], ["O", "2i", 0.0021, 0.2643, 0.8225], ["O", "2i", 0.0222, 0.6733, 0.8504], ["O", "2i", 0.1395, 0.1513, 0.577], ["O", "2i", 0.1758, 0.7146, 0.5304], ["O", "2i", 0.2469, 0.1089, 0.2778], ["O", "2i", 0.3347, 0.1001, 0.9295], ["O", "2i", 0.3349, 0.5567, 0.008], ["O", "2i", 0.4544, 0.4983, 0.6847], ["O", "2i", 0.5025, 0.8939, 0.3505]], "relaxed_in": "r²SCAN", "before_relaxation": {"source": "a guess, made by putting other elements into another crystal's structure, and relaxing or resizing it with learned potentials", "space_group": "P-1", "cell": {"a": 6.965, "b": 7.866, "c": 8.821, "alpha": 101.5, "beta": 98.1, "gamma": 107.26}, "sites": [["Sr", "1a", 0, 0, 0], ["Sr", "2i", 0.1999, 0.395, 0.4149], ["Sr", "2i", 0.4023, 0.8029, 0.8057], ["Pa", "1c", 0, 0.5, 0], ["Pa", "2i", 0.2099, 0.9226, 0.4149], ["Pa", "2i", 0.3697, 0.3018, 0.8055], ["O", "2i", 0.0064, 0.2651, 0.8195], ["O", "2i", 0.0233, 0.6753, 0.8527], ["O", "2i", 0.141, 0.1504, 0.5751], ["O", "2i", 0.1753, 0.7145, 0.5284], ["O", "2i", 0.2497, 0.1059, 0.278], ["O", "2i", 0.3358, 0.1025, 0.928], ["O", "2i", 0.3369, 0.5561, 0.0082], ["O", "2i", 0.4522, 0.498, 0.685], ["O", "2i", 0.4996, 0.8898, 0.3511]]}}, "values": {"formation_energy_eV_per_atom": -3.643, "energy_above_hull_meV_per_atom": 9, "cohesive_energy_eV_per_atom": 6.93, "band_gap_eV": 0.0, "states_at_fermi_level_per_eV_per_atom": 0.3, "unenhanced_sommerfeld_coefficient_mJ_per_K2_per_mol_of_atoms": 0.71, "density_g_per_cm3": 7.09, "volume_Å3_per_atom": 15.73, "magnetic_order": "ferromagnetic", "kind_of_order_is_decided_in_this_method": false, "net_moment_μB_per_formula_unit": 0.99, "formation_energy_with_spin_orbit_eV_per_atom": -3.667, "band_gap_with_spin_orbit_eV": 0.0, "states_at_fermi_level_with_spin_orbit_per_eV_per_atom": 0.26, "dimensions_of_bonding": 3, "is_polar": false, "nearest_neighbours_Å": {"Pa–O": 2.04, "Sr–O": 2.44}, "neighbours": {"Sr1 and Sr3": "8 O at 2.44 to 2.89 Å", "Sr2": "7 O at 2.49 to 2.65 Å", "Pa1": "6 O (2 at 2.05, 2 at 2.18 and 2 at 2.23 Å) [PaO₆ octahedron, angles 78 to 102°]", "Pa2 and Pa3": "7 O at 2.04 to 2.53 Å", "O1, O7 and O9": "3 Pa at 2.18 to 2.53 Å and 1 Sr at 2.82 to 2.89 Å", "O2, O4, O5, O6 and O8": "1 Pa at 2.04 to 2.06 Å and 3 Sr at 2.44 to 2.70 Å", "O3": "3 Pa (1 at 2.26, 1 at 2.27 and 1 at 2.35 Å) and 1 Sr at 2.56 Å"}, "shortest_distances_of_other_pairs_Å": {"Sr–Pa": 3.72, "Pa–Pa": 3.82, "Sr–Sr": 3.89}, "lowest_mixture_of_other_formulas": [{"formula": "SrPa2O6", "space_group": "C2/m", "share_of_atoms": 0.589, "formation_energy_eV_per_atom": -3.865, "structure_is_from": "our own calculations"}, {"formula": "Sr4Pa2O9", "space_group": "P2_1/c", "share_of_atoms": 0.357, "formation_energy_eV_per_atom": -3.536, "structure_is_by_analogy": true}, {"formula": "SrO2", "space_group": "C2/c", "share_of_atoms": 0.054, "formation_energy_eV_per_atom": -2.097, "structure_is_from": "OQMD"}], "energy_above_that_mixture_meV_per_atom": 9}, "notes_on_the_results": {"notes": ["Through their 8 O, Sr1 and Sr3 each share edges with 6 Sr and 6 Pa. Through its 7 O, Sr2 shares edges with 6 Sr and 3 Pa, and corners with 3 Pa. Through its 6 O, Pa1 shares edges with 4 Sr and 2 Pa, and corners with 2 Sr and 4 Pa (Pa–O–Pa 136°). Through their 7 O, Pa2 and Pa3 each share edges with 5 Sr and 4 Pa, and corners with 1 Sr and 2 Pa.", "The SrO₂ in the mixture lies 9 meV per atom below a measured form, which is in space group I4/mmm (COD 1010114).", "The relaxed crystal is itself among the listed phases, one built by analogy with a form of Sr₅U₅O₁₈.", "The magnetic order is undecided, since the lowest states are too close to rank with confidence.", "Its Fermi level lies about 0.2 eV below a gap of about 3.4 eV, with 1 hole between them for every 28 atoms. A functional without exact exchange, or a high symmetry, can spread out a carrier that the real crystal traps.", "Spin–orbit coupling takes its largest spin moment from 0.18 to 0.12 μB."]}, "run_times": {"relaxation_and_ground_state": ["The learned potential PET-MAD, first guess at the structure, which DFT may not use (28 atoms): 15 s on 4 vCPUs (Intel Xeon).", "r²SCAN single point, 27 runs: from 24 s (28 atoms, 60 k-points, light settings) to 3.5 min (28 atoms, 252 k-points, spin-polarised) on 16 vCPUs, summing to 33 min.", "r²SCAN relaxation, 2 runs (28 atoms, 120 k-points): 75 s (5 steps) and 3.7 min (spin-polarised, 7 steps) on 16 vCPUs (Intel Xeon).", "r²SCAN single point with band energies, 2 runs (28 atoms, 252 k-points, spin-polarised): 3.2 min (bands at 113 k-points) and 4.0 min (bands at 314 k-points) on 16 vCPUs (Intel Xeon).", "r²SCAN single point with density of states (28 atoms, 60 k-points, 480-point k-mesh for the density of states, spin-polarised): 3.0 min on 16 vCPUs (Intel Xeon).", "r²SCAN+SOC single point with density of states (28 atoms, 60 k-points, 480-point k-mesh for the density of states): 6.5 min on 16 vCPUs (Intel Xeon).", "Together these used 15 vCPU-hours."]}}